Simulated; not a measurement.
{"formula": "HfAuIn", "space_group": "F-43m", "property": "Seebeck coefficient against doping and temperature", "of": {"carriers": "holes"}, "method": {"name": "Boltzmann equation at a constant relaxation time, on r²SCAN's bands with spin–orbit coupling", "program": "The DFT code and BoltzTraP2 26.3.1", "known_error": "In our tests on 18 doped crystals with gaps under 1 eV in r²SCAN, it missed 76 measured coefficients by 24 μV/K in the median, and nine in ten by under 100."}, "notes": ["BoltzTraP2 interpolated the bands from 122 k-points that symmetry leaves distinct, and misses further points near the edges by about 2 meV.", "In an intermetallic compound of a transition metal, HSE06 can make the gap far too wide.", "The undoped values hang on the gap, and the coefficient above all on the assumption that electrons and holes have the same relaxation time. At 300 K they hold only for a perfect crystal, since a real one's defects can outnumber so few carriers.", "Each mass is that of one parabolic band with as many holes and the same conductivity or Seebeck coefficient. Those are of the holes alone, and count the undoped crystal's own among them.", "While one sign of carrier conducts, the coefficient depends on how the relaxation time changes with energy, and not on its length. The second set of values has scattering in proportion to the density of states, which in doped crystals missed measurements by more, nearly always falling short, and sometimes had the wrong sign.", "Doping only moves the Fermi level in the static crystal's bands, which is crude at 10²¹ per cm³. Phonon drag and polarons are left out, and whether the crystal can be so doped or so heated isn't calculated.", "The remaining notes are on the crystal's structure and ground state.", "In an intermetallic compound, boride, carbide or silicide of a transition metal, the gap in r²SCAN can be too wide as well as too narrow."], "caution": "Some of these results are doubtful; see the notes after them.", "structure": {"cell": {"a": 6.43}, "sites": [["Hf", "4a", 0, 0, 0], ["Au", "4c", 0.25, 0.25, 0.25], ["In", "4b", 0.5, 0.5, 0.5]], "relaxed_in": "r²SCAN", "starting_structure": "a calculated one from the Alexandria database"}, "values": {"net_doping_per_cm3": [1e+18, 1e+19, 1e+20, 1e+21], "seebeck_coefficient_microvolt_per_K": {"300 K": [578, 381, 190, 52], "600 K": [-123, 334, 267, 99], "900 K": [-148, -64, 264, 139]}, "seebeck_coefficient_with_scattering_by_density_of_states_microvolt_per_K": {"300 K": [540, 346, 158, 31], "600 K": [-264, 200, 226, 61], "900 K": [-220, -172, 177, 88]}, "conductivity_over_relaxation_time_1e18_per_ohm_m_s": {"300 K": [0.025, 0.24, 2.4, 23], "600 K": [0.18, 0.28, 2.4, 22], "900 K": [1.3, 1.2, 2.5, 21]}, "undoped_seebeck_coefficient_microvolt_per_K": {"300 K": -362, "600 K": -207, "900 K": -157}, "undoped_seebeck_coefficient_with_scattering_by_density_of_states_microvolt_per_K": {"300 K": -576, "600 K": -310, "900 K": -224}, "undoped_conductivity_over_relaxation_time_1e18_per_ohm_m_s": {"300 K": 0.0013, "600 K": 0.2, "900 K": 1.3}, "undoped_carriers_of_each_sign_per_cm3": {"300 K": 1.5e+16, "600 K": 2.4e+18, "900 K": 1.7e+19}, "fermi_level_below_the_valence_band_top_eV": {"300 K": [-0.11, -0.05, 0.02, 0.18], "600 K": [-0.22, -0.15, -0.03, 0.17], "900 K": [-0.24, -0.22, -0.09, 0.15]}, "conductivity_mass_in_electron_masses": {"300 K": [1.1, 1.2, 1.2, 1.2], "600 K": [1.2, 1.2, 1.2, 1.3], "900 K": [1.2, 1.2, 1.2, 1.3]}, "seebeck_mass_in_electron_masses": {"300 K": [1.9, 1.9, 1.9, 1.8], "600 K": [1.8, 1.8, 1.8, 1.8], "900 K": [1.8, 1.8, 1.8, 1.8]}, "highest_power_factor_over_relaxation_time_1e10_W_per_m_K2_s": {"300 K": 9.3, "600 K": 24, "900 K": 41}, "doping_at_that_power_factor_per_cm3": {"300 K": 2e+20, "600 K": 5e+20, "900 K": 1e+21}, "seebeck_coefficient_at_that_power_factor_microvolt_per_K": {"300 K": 144, "600 K": 145, "900 K": 139}, "gap_of_these_bands_eV": 0.42}, "ground_state": {"method": "r²SCAN", "program": "dft", "energy_above_hull_meV_per_atom": 0, "magnetic_order": "none"}, "notes_on_the_results": {"notes": ["The undoped crystal's own electrons and holes change the coefficient by 10 μV/K or more up to 10¹⁹ per cm³ at 600 K and up to 10²⁰ at 900 K, and the second set's often at heavier doping and lower temperature too. Those values, of which some even have their sign reversed, hang on the gap, and on giving electrons and holes the same relaxation time. HSE06 gives these bands a gap of 0.51 eV.", "The bands have a gap of 0.42 eV, against a gap of 0.51 eV without spin–orbit coupling.", "Within 0.3 eV of their top, the valence bands have maxima at Γ (one valley, shared by 2 bands).", "The highest power factor is sought among the dopings of 10¹⁷ to 10²¹ per cm³ that give the coefficient the carriers' own sign, and leave the Fermi level within 0.5 eV of the gap. At 900 K it is still rising at one of those limits."]}, "run_times": {"this_property": ["r²SCAN+SOC single point with band energies, 3 runs (3 atoms, 7×7×7 k-mesh): from 8 s (bands at 29 k-points) to 16 s (bands at 57 k-points) on 4 vCPUs (AMD EPYC), summing to 38 s.", "BoltzTraP2, band interpolation and Boltzmann transport (3 atoms, 8 bands, 122 irreducible k-points): 9 s on 4 vCPUs (Intel Xeon).", "BoltzTraP2, band interpolation and search for valleys (3 atoms, 8 bands, 122 irreducible k-points): 4 s on 4 vCPUs (Intel Xeon).", "Together these used 3.4 vCPU-minutes."]}}